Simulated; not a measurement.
{"formula": "SrLaFeO4", "space_group": "I4mm", "property": "magnetocrystalline anisotropy and orbital moments", "method": {"name": "r²SCAN with spin–orbit coupling, in the projected form, by second variation", "program": "dft", "known_error": "On insulators with first-row d³ or high-spin d⁵ ions in our tests, it missed the measured anisotropy by up to 0.35 meV per magnetic atom. On eight of those in the DFT code, second variation missed by up to 0.13 meV, which was half of that crystal's measured value, and gave the wrong sign for one with a tiny anisotropy. r²SCAN has no unique form for spins that can tilt. On 60 random magnets with small cells, in the DFT code but with older PAW data and coarser k-meshes, the spin–orbit part in its multicollinear form, which we trust less, differed from the projected form's by a median of 21%, and had the other sign for 6. In the projected form, second variation came within 10% of self-consistent runs for 56 of the 58 of those that had both."}, "notes": ["In the calculated order, spins are opposed in all of the Fe–Fe pairs at 3.88 Å and in none at 5.49 Å. The real crystal's pattern can be another.", "The anisotropy is for 0 K, and includes the dipolar energy. We haven't tested the orbital moments against measurements.", "An element's sites are numbered as they come in the structure.", "The remaining notes are on the crystal's structure and ground state.", "In our tests on oxides, the gap in r²SCAN with a U missed measured ones by 0.5 eV on average, and was about as often too wide as too narrow.", "r²SCAN+U can choose the wrong magnetic order, or give one to a crystal that really has none."], "values": {"anisotropy_constant_MJ_per_m3": 0.14, "anisotropy_energy_meV_per_magnetic_atom": 0.08, "easy_axis": "c", "hard_axis": "[1 −1 0]", "direction_is_clear_of_the_known_error": false, "orbital_moments_μB": {"spins along c": {"Fe": 0.017}, "spins along [110]": {"Fe": 0.017}}}, "structure": {"cell": {"a": 3.885, "c": 12.613}, "sites": [["Sr", "2a", 0, 0, 0], ["La", "2a", 0, 0, 0.2836], ["Fe", "2a", 0, 0, 0.6361], ["O", "2a", 0, 0, 0.4713], ["O", "2a", 0, 0, 0.8092], ["O", "4b", 0, 0.5, 0.1477]], "relaxed_in": "r²SCAN+U (U = 2.5 eV on Fe)", "starting_structure": "a calculated one from the Materials Project"}, "ground_state": {"method": "r²SCAN+U", "program": "dft", "energy_above_hull_meV_per_atom": 11, "magnetic_order": "antiferromagnetic"}, "notes_on_the_results": {"notes": ["Spin–orbit coupling is added to the collinear state by second variation. In r²SCAN the spin moments within atomic spheres are Fe ±3.74, O1 ±0.11, O2 ±0.09 μB. This calculation leaves out the U, so its moments and gap differ from the ground state's. Without spin–orbit coupling, and on a rough k-mesh, the gap is about 1.7 eV.", "The easiest direction comes out as c. Spins along [110] cost 0.080 meV per magnetic atom more, and along [1 −1 0], the hardest, 0.086. The barrier between the first two is K = 0.135 MJ/m³. In our tests on insulators semilocal functionals have missed by as much as this K, so which direction is easiest is in some doubt. The order has less symmetry than the crystal, and this is for the domain whose spins are reversed by the shortest step along [1 −1 1] and kept by that along [111].", "In meV per magnetic atom, the energy along [110] less that along c is made of +0.042 from spin–orbit coupling in second variation and +0.039 from the dipolar fields between the atoms (without a sample's shape). Half the change in each element's spin–orbit energy is Sr +0.005, La +0.023, Fe +0.006, O +0.006. That splits what two elements cause together equally between them, and would add up to the first part if second order were exact.", "Orbital moments are means over a site's atoms, projected on orthogonalised (Löwdin) atomic orbitals, in second variation, and positive where parallel to the atom's spin.", "The dipolar part is summed over the spin density of the run without spin–orbit coupling. It leaves out each atom's field on itself, taking an atom to be all the points that lie nearest to it. With touching spheres as the atoms, it would be +0.049 meV per magnetic atom, in place of +0.039.", "In its projected form, r²SCAN sees the spin density only along the direction that is being tested, so a tilt of the spins away from that direction has no exchange field.", "The finest k-mesh has 600 points, with a smearing of 0.05 eV. The directions are compared by their free energies at that smearing. The PAW data and the cutoff, of 594 eV, are the defaults of the DFT code.", "The remaining notes are on the crystal's structure and ground state.", "The crystal lies 11 meV per atom above another structure of this formula, one from our own calculations in space group P4/nmm."]}, "run_times": {"this_property": ["r²SCAN single point (14 atoms, 75 k-points, spin-polarised): 22 s on 4 vCPUs (Intel Xeon).", "NumPy and SciPy, dipolar sum over the spin density: 7 s on 4 vCPUs (Intel Xeon).", "r²SCAN single point with force-theorem magnetic anisotropy, continued from the converged state (14 atoms, 75 k-points, 600-point k-mesh for the non-self-consistent bands, spin-polarised): 4.7 min on 4 vCPUs (Intel Xeon).", "Together these used 21 vCPU-minutes."]}}